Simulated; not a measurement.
{"formula": "Ba3Pt8Au", "space_group": "R3m", "property": "Mössbauer parameters", "of": {"nucleus": "197Au"}, "method": {"name": "r²SCAN", "program": "dft", "known_error": "Those of linear gold(I) were 11 to 38% too small, and those of square-planar gold(III) up to 1.9 mm/s off, most of all where the measured one is near zero."}, "notes": ["Spin–orbit coupling is left out, which can move the gradients at and beside Pt and Au. In our tests it moved some heavy elements' by next to nothing, and Bi's in Bi₂Se₃ by over half."], "structure": {"cell": {"a": 5.559, "c": 27.235}, "sites": [["Ba", "3a", 0, 0, 0], ["Ba", "3a", 0, 0, 0.1279], ["Ba", "3a", 0, 0, 0.5086], ["Pt", "3a", 0, 0, 0.315], ["Pt", "3a", 0, 0, 0.8157], ["Pt", "9b", 0.1661, 0.8339, 0.9011], ["Pt", "9b", 0.1684, 0.8316, 0.3965], ["Au", "3a", 0, 0, 0.6319]], "relaxed_in": "r²SCAN", "starting_structure": "a calculated one from the Alexandria database"}, "values": {"sites": {"Au": {"isomer_shift_mm_per_s": null, "quadrupole_splitting_mm_per_s": -0.33, "Vzz_1e21_V_per_m2": -3.08, "asymmetry": 0, "Vzz_axis": "along c (towards a neighbouring Ba)"}}}, "ground_state": {"method": "r²SCAN", "program": "dft", "energy_above_hull_meV_per_atom": 69, "magnetic_order": "none"}, "notes_on_the_results": {"notes": ["The parameters are for atoms at rest. Velocities are for the γ ray of 77.3 keV. The splitting has the sign of eQVzz, for the ground level's tabulated quadrupole moment Q of +547 mb (Stone, IAEA, INDC(NDS)-0833, 2021).", "At Au the isomer shift comes out as +0.56 mm/s.", "By Löwdin's projections in the DFT code, Au's d orbitals hold 9.78 electrons, and dxy + dx²−y² − (dxz + dyz)/2 − dz² is 0.00, with z along the axis of Vzz. These counts move charge from anions to cations, so they compare only between sites with like neighbours, and to about 0.03 electron. A positive imbalance makes Vzz more positive, but uneven p orbitals, which aren't counted, often outweigh it.", "The isomer shift is against a source in Pt, from the density at the nucleus by a straight line that is fitted to the measured shifts of 12 sites. It misses those by nearly a fifth of their range, so the shift isn't given as a value."]}, "run_times": {"this_property": ["r²SCAN single point with electric field gradients (12 atoms, 864 k-points): 3.3 min on 4 vCPUs (Intel Xeon).", "r²SCAN single point with electric field gradients on a coarser k-mesh as a check (12 atoms, 392 k-points): 50 s on 4 vCPUs (Intel Xeon).", "r²SCAN single point (12 atoms, 392 k-points): 2.1 min on 4 vCPUs (Intel Xeon).", "Together these used 25 vCPU-minutes."]}}